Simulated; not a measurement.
{"formula": "VPS4", "space_group": "C2/m", "property": "effective masses", "method": {"name": "r²SCAN+rVV10 without spin–orbit coupling or phonons, as the bare bands' conductivity masses, averaged over each edge's carriers at 300 K", "program": "The DFT code and BoltzTraP2 26.3.1", "known_error": "We have no test on magnets, whose masses depend strongly on the functional."}, "notes": ["The layers lie in the bc plane.", "A carrier's mass is the harmonic mean over directions.", "The distance to the next band is the least at one k-point, among the states within 0.1 eV of the edge.", "The moments are held in their order, which a real crystal may have lost at 300 K. Another order, even of nearly the same energy, can halve or double a heavy mass.", "The remaining notes are on the crystal's structure and ground state.", "r²SCAN+rVV10 can choose the wrong magnetic order, or give one to a crystal that really has none."], "caution": "Some of these results are doubtful; see the notes after them.", "structure": {"cell": {"a": 12.694, "b": 3.263, "c": 5.933, "beta": 116.87}, "sites": [["V", "2a", 0, 0, 0], ["P", "2d", 0, 0.5, 0.5], ["S", "4i", 0.1156, 0, 0.774], ["S", "4i", 0.3856, 0, 0.7003]], "relaxed_in": "r²SCAN+rVV10", "starting_structure": "a calculated one from the Alexandria database"}, "values": {"electron_mass_mₑ": 0.39, "electron_masses_by_direction_mₑ": {"along b": 0.16, "at 29° from [101]": 0.82, "at 14° from [10−1]": 16}, "electron_mass_within_layers_mₑ": 0.3, "electron_density_of_states_mass_mₑ": 1.2, "effective_density_of_conduction_states_at_300_K_per_cm3": 3.1e+19, "distance_to_the_next_conduction_band_of_its_spin_eV": 0.47, "hole_mass_mₑ": 0.21, "hole_masses_by_direction_mₑ": {"along b": 0.077, "at 10° from c": 0.72, "at 10° from the normal to the bc plane": 5.2}, "hole_mass_within_layers_mₑ": 0.14, "hole_density_of_states_mass_mₑ": 0.6, "effective_density_of_valence_states_at_300_K_per_cm3": 1.2e+19, "distance_to_the_next_valence_band_of_its_spin_eV": 0.36}, "ground_state": {"method": "r²SCAN+rVV10", "program": "dft", "energy_above_hull_meV_per_atom": 58, "magnetic_order": "antiferromagnetic"}, "notes_on_the_results": {"notes": ["The gap of these bands, 0.18 eV, is well under HSE06's, 0.89, but HSE06 can overstate the gaps of such compounds, so either may be the nearer.", "The real crystal may be a metal, without these band edges.", "The magnetic cell is twice as large as the crystal's primitive cell. That folds the bands, so the next band can be the same one, brought from another wavevector.", "The remaining notes are on the crystal's structure and ground state.", "The crystal lies 58 meV per atom above another structure of this formula, one built by analogy in space group C2/m too but 13% larger in volume.", "Calculated moments can open a gap as narrow as this crystal's in one that is really a metal, as r²SCAN's do in TaSe₂, though a real gap may also be wider."]}, "run_times": {"this_property": ["r²SCAN+rVV10 single point with band energies, 5 runs (12 atoms, 6×6×6 k-mesh, spin-polarised): from 11 s (bands at 148 k-points) to 46 s (bands at 320 k-points) on 16 vCPUs, summing to 2.0 min.", "BoltzTraP2, band interpolation and Boltzmann transport (12 atoms, 8 bands, 688 irreducible k-points): 10 s on 4 vCPUs (Intel Xeon).", "Together these used 32 vCPU-minutes."]}}